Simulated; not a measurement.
{"formula": "ZrFe2Pd8", "space_group": "C2/m", "property": "electric field gradients and quadrupole couplings", "method": {"name": "r²SCAN", "program": "our DFT code", "known_error": "In our tests on 74 crystals, none a known magnet or with a U, 83 quadrupole couplings lay typically 10% from the measured ones, but small ones can be far off, and in four salts with nearly degenerate d orbitals Fe's Mössbauer splittings were mostly 1.6 to 3 times too large."}, "notes": ["The gradients are for atoms at rest. Vzz is the tensor's principal value of largest size. A coupling is the size of eQVzz/h, for the isotope's tabulated quadrupole moment Q (Stone, IAEA, INDC(NDS)-0833, 2021). A site's number counts its element's sites in the structure's order.", "The gradients are those of the magnetic state, whose order, uneven filling of the orbitals or slight distortion can give a site a gradient or an asymmetry that the structure's symmetry forbids. Where it makes a site's atoms differ, the largest is given. An NQR line leaves out the hyperfine field of that order, which would split it.", "The remaining notes are on the crystal's structure and ground state.", "r²SCAN puts the magnetic metals Cr, Fe and Co too low in energy beside many of their compounds, so one that has been made can seem unstable, most of all where that element is among its competing phases.", "r²SCAN can give a metal moments that are too large, or that the real one lacks, and can choose the wrong order."], "caution": "Some of these results are doubtful; see the notes after them.", "structure": {"cell": {"a": 13.881, "b": 3.988, "c": 6.28, "beta": 108.01}, "sites": [["Zr", "2a", 0, 0, 0], ["Fe", "4i", 0.2778, 0, 0.349], ["Pd", "4i", 0.1044, 0, 0.463], ["Pd", "4i", 0.1822, 0, 0.9211], ["Pd", "4i", 0.3544, 0, 0.7976], ["Pd", "4i", 0.456, 0, 0.2734]], "relaxed_in": "r²SCAN", "starting_structure": "a calculated one from the Alexandria database"}, "values": {"sites": {"Zr": {"Vzz_1e21_V_per_m2": -1.09, "asymmetry": 0.65, "isotope": "91Zr", "quadrupole_coupling_size_MHz": 4.62, "highest_NQR_line_MHz": 1.29}, "Fe": {"Vzz_1e21_V_per_m2": 1.37, "asymmetry": 0.21}, "Pd1": {"Vzz_1e21_V_per_m2": 3.56, "asymmetry": 0.23, "Vzz_axis": "at 50° to its shortest bond (to Fe)", "isotope": "105Pd", "quadrupole_coupling_size_MHz": 56.7, "highest_NQR_line_MHz": 16.8}, "Pd2": {"Vzz_1e21_V_per_m2": 3.47, "asymmetry": 0.92, "Vzz_axis": "towards a neighbouring Pd", "isotope": "105Pd", "quadrupole_coupling_size_MHz": 55.3, "highest_NQR_line_MHz": 14.8}, "Pd3": {"Vzz_1e21_V_per_m2": -8.13, "asymmetry": 0.61, "Vzz_axis": "at 83° to its shortest bond (to Fe)", "isotope": "105Pd", "quadrupole_coupling_size_MHz": 130, "highest_NQR_line_MHz": 36.6}, "Pd4": {"Vzz_1e21_V_per_m2": -4.75, "asymmetry": 0.56, "Vzz_axis": "at 49° to its shortest bond (to Fe)", "isotope": "105Pd", "quadrupole_coupling_size_MHz": 75.8, "highest_NQR_line_MHz": 21.6}}}, "ground_state": {"method": "r²SCAN", "program": "our DFT code", "energy_above_hull_meV_per_atom": 44, "magnetic_order": "ferromagnetic"}, "notes_on_the_results": {"notes": ["By Löwdin's projections, Pd1's d orbitals hold 9.35 electrons, and dxy + dx²−y² − (dxz + dyz)/2 − dz² is +0.02, with z along the axis of Vzz; Pd3's d orbitals hold 9.35 electrons, and dxy + dx²−y² − (dxz + dyz)/2 − dz² is −0.05, with z along the axis of Vzz; Pd4's d orbitals hold 9.33 electrons, and dxy + dx²−y² − (dxz + dyz)/2 − dz² is −0.03, with z along the axis of Vzz. These counts move charge from anions to cations, so they compare only between sites with like neighbours, and to about 0.03 electron. A positive imbalance makes Vzz more positive, but uneven p orbitals, which aren't counted, often outweigh it.", "The gradient at Pd1, Pd2, Pd3 and Pd4 is what is left of large parts that cancel. In our repeats of gradients over 0.3 × 10²¹ V/m² that passed our other checks, our DFT code's and VASP's sizes differed by over a quarter at 3 of 36 sites of Pd and 12 of 55 of Pt.", "At Zr and Fe, a coarser mesh of k-points may change the gradient by up to a quarter, or by 0.04 × 10²¹ V/m² where it is small.", "Where the asymmetry is near 1, Vzz's sign and axis say little."]}, "run_times": {"this_property": ["Our DFT code, r²SCAN single point with electric field gradients, 2 runs (11 atoms, spin-polarised): 71 s (600 k-points) and 88 s (1,250 k-points) on 16 vCPUs (AMD EPYC).", "Our DFT code, r²SCAN single point (11 atoms, 640 k-points, spin-polarised): 65 s on 16 vCPUs (AMD EPYC).", "Together these used 60 vCPU-minutes."]}}